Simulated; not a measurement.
{"formula": "PuWN3", "space_group": "R3c", "property": "magnetic ground state among collinear orders", "method": {"name": "r²SCAN", "program": "dft", "known_error": "On compounds of Ce, Yb and the actinides in our tests, it told rightly whether a magnet has a net moment or is an antiferromagnet in 29 of 41, and gave moments to 30 of 43 that have no magnetic order."}, "notes": ["The moments are spins alone, and a site's is that within a sphere whose radius is about 0.4 of its atom's shortest bond.", "The values with spin–orbit coupling rest on a further run, with no atom moved and the spins started along c. All the others leave it out. A small change in an actinide's spin doesn't show that the coupling matters little.", "The polarisation is averaged over about 0.1 eV.", "A partly filled 5f shell has several states in r²SCAN, and a calculation can end in one that is up to 0.1 eV per atom above the lowest, with another gap and another ranking of the magnetic orders. In our tests, r²SCAN's volumes for metals with moments on plutonium ran from 6% too small to 10% too large.", "The moments on plutonium are the spins alone, without the orbital moment, which opposes the spin and is usually as large or larger. The real moments on plutonium, and their order, may be quite different, and in many such metals they vanish. With five 5f electrons plutonium's real moment is about 1 μB at most, and with six it is zero, so a larger spin here doesn't mean a larger real moment.", "r²SCAN can give a metal moments that are too large, or that the real one lacks, and can choose the wrong order."], "caution": "Some of these results are doubtful; see the notes after them.", "structure": {"cell": {"a": 5.603, "c": 13.834}, "sites": [["Pu", "6a", 0, 0, 0], ["W", "6a", 0, 0, 0.2404], ["N", "18b", 0.1013, 0.3377, 0.3042]], "relaxed_in": "r²SCAN", "starting_structure": "a calculated one, made by putting other elements into a structure from the Materials Project or the Crystallography Open Database and relaxing it with the learned potential PET-OMat"}, "values": {"magnetic_order": "ferromagnetic", "kind_of_order_is_decided_in_this_method": false, "net_moment_μB_per_formula_unit": 5.0, "magnetisation_T": 0.93, "site_moments_μB": {"Pu": 4.32, "W": 0.07, "N": -0.03}, "spin_polarisation_at_fermi_level_percent": 95, "with_spin_orbit": {"sizes_of_spin_moments_μB": {"Pu": 4.11}, "net_spin_moment_μB_per_formula_unit": 4.8}, "without_it_on_the_same_k_points": {"sizes_of_spin_moments_μB": {"Pu": 4.32}, "net_spin_moment_μB_per_formula_unit": 4.99}, "list_of_orders_from_another_structure_or_filling": [{"order": "parallel spins", "energy_meV_per_magnetic_atom": 0}, {"order": "spins opposed in half of the Pu–Pu pairs at 3.95 Å, all at 5.57 Å and none at 5.60 Å", "energy_meV_per_magnetic_atom": 3.8}, {"order": "spins opposed in 1/3 of the Pu–Pu pairs at 3.95 Å, 2/3 at 5.57 Å and 1/3 at 5.60 Å", "energy_meV_per_magnetic_atom": 18.9}, {"order": "spins opposed in all of the Pu–Pu pairs at 3.95 Å, none at 5.57 Å and none at 5.60 Å", "energy_meV_per_magnetic_atom": 27}]}, "ground_state": {"method": "r²SCAN", "program": "dft", "energy_above_hull_meV_per_atom": 19}, "notes_on_the_results": {"notes": ["By their coarse meshes of k-points, the list's energies can be several meV off.", "The runs in the list of orders had another structure, spin state or filling of the orbitals than the ground state, so their energies don't measure the coupling of its spins.", "One spin's valence bands overlap the other's conduction bands, or nearly do, so the crystal isn't a half-metal. For that and for its polarisation, the Fermi level is found with no smearing, since smearing would put it beyond both of those edges.", "The crystal lies 19 meV per atom above another structure of this formula, one from Alexandria in space group Ama2.", "The magnetic order is undecided, since an order that lay near or below parallel spins in rougher runs has no final run on this structure. The values are for the lowest that has one. The pairs that N bridges at over 140° are Pu–N–Pu at 5.60 Å (163°) and 5.63 Å (162°).", "This is the lowest state found from seven collinear starts. The list's distances and energies, per Pu, are from rougher runs with fewer k-points, on the structure to which parallel spins first relaxed. With the two compared states relaxed and with the full k-points, the best other state (spins opposed in all of the pairs at 3.95 Å, none at 5.57 Å and none at 5.60 Å) lies 13.7 meV per Pu higher. The list leaves out further states, from +35 up.", "Parallel spins gain 26 meV per Pu by a distortion that changes the crystal's symmetry, to which an opposed order led. Much of that gain may come from another filling of the f orbitals, and not from the atoms' moves.", "A distortion to a lower symmetry strains the crystal by up to 2.8% and shifts atoms by up to 0.09 Å, which is averaged out in the structure that is given. Before that averaging, Pu has 12 N (6 at 2.38 to 2.55 and 6 at 3.03 to 3.32 Å).", "Another order, which lay 3.8 meV per Pu above parallel spins in the rougher runs, has no final run on this state's structure. So their lead may be smaller.", "The majority spin has a gap of 0.18 eV, with the Fermi level within 0.05 eV of its lower edge. DFT can miss strong correlation in the 5f bands of plutonium, so the real states at the Fermi level may be quite different.", "The ground state's bands, in r²SCAN, touch or overlap only slightly, and that functional can close a real gap."]}}